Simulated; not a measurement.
{"what": "Modifying a surface, as before an etch: S replaced by Cl, on a monolayer of MoS₂", "coverage": "2 exchanges in the cell, which is 1.4 per nm², or 1/8 for each (1×1) cell of the unreconstructed face", "series": "The coverage changes, through 2, 4, 8, 12 and 16 in the cell.", "method": "Plane-wave PAW DFT in our DFT code, with a smooth cutoff centred on 570 eV, a Γ-centred 3×3 mesh, a dipole correction, and Gaussian smearing of 0.02 eV, extrapolated to zero. Slabs and gases were relaxed in r²SCAN+rVV10. RPBE, rev-vdW-DF2 and HSE06 are single points on the r²SCAN+rVV10 structures and lattice, and of those only rev-vdW-DF2 has dispersion. The cell keeps the untreated lattice, so a modified layer can be strained. Energies have no zero-point, thermal or spin–orbit terms, and none is a barrier. Each slab's energy had a search for lower electronic states, spin-polarised ones included (a lighter one in HSE06). Each gas is the lowest of a few shapes, in each functional's own lowest spin, which needn't be the measured ground state.", "starting_surface": "Mo₁₆S₃₂, over 139.5 Å². The sheet has the bulk crystal's lattice, and its lowest plane of atoms is held.", "search": "Basin hopping with short anneals, on the learned potentials PET-MAD-XS and PET-MAD-S (1.6), which have no spin, tried 10,865 structures, with the added atoms on the surface, in its bonds and beneath it. The lowest structures with other added elements were also tried here, first on a learned potential. The surface's own atoms could move, but none was added or lost beyond the exchange, which fixes only the net composition. A structure didn't count if a molecule had come off, if two like added atoms had bonded, if one lay among the held atoms, or if it stood over 6 Å above the starting top. DFT calculated 3 of them and relaxed 3, with PET-MAD-S choosing the optimiser's steps. The lowest in this cell needn't be the real surface's form, nor one that it can reach.", "known_errors": "This surface's values haven't been checked against measurements. On elemental metals, r²SCAN+rVV10 overbound 14 measured adatoms by a mean 12% of their bonds (0.41 eV), and RPBE erred by 5%. Against nine measured enthalpies of reactions among main-group gases, the bare electronic energies were off by a mean 2% (0.16 eV) in r²SCAN+rVV10, 8% in RPBE, 5% in rev-vdW-DF2 and 2% in HSE06. Against four of tungsten's fluorides, which also lack spin–orbit coupling, r²SCAN+rVV10 overbound by a mean 7% (0.9 eV). Removal energies haven't been checked against measurements, and aren't etch rates. They can jump by several eV between coverages, with how well the hole heals. Of about 1,600 whose remaining atoms another calculation also reached, a fifth were over 10% lower with the rest in its lowest known form. RPBE's removal energies can be far below the others'. In one test each on Si, TiN and HfO₂, relaxing the slabs in RPBE at its own volume raised them by 1, 5 and 19% (up to 0.65 eV), which closed under a fifth of that difference. A second search, twice as hard and from another seed, ended over 0.05 eV a cell above or below the first in 3 of 78 plain overlayers, and in 33 of 76 rebuilt layers. Those 33 differed by a median 3% of the mean reaction energy (0.04 eV), and four by over 10%. On the same structures and one k-point, VASP differed from our DFT code by a mean 0.7% in both 173 reaction energies (0.01 eV) and 100 removal energies (0.03 eV).", "lowest_structure_in_r²SCAN+rVV10": "The added atoms lie on the surface, and break none of its back bonds.", "reaction_energies_eV (negative is downhill)": [{"reaction": "S(surface) + HCl(g) + 1/2 H₂(g) → Cl(surface) + H₂S(g)", "mean_from_the_starting_surface": {"r²SCAN+rVV10": 1.68, "RPBE": 1.83, "rev-vdW-DF2": 1.82, "HSE06": 1.72}, "methods_on_its_sign": "they agree"}, {"reaction": "S(surface) + 1/2 Cl₂(g) → Cl(surface) + 1/2 S₂(g)", "mean_from_the_starting_surface": {"r²SCAN+rVV10": 1.54, "RPBE": 1.69, "rev-vdW-DF2": 1.72, "HSE06": 1.69}, "methods_on_its_sign": "they agree"}], "taking_off_an_atom": {"about": "The energy to take one atom of the surface into the gas, alone or with ligands from within 5 Å. PET-MAD-S ranked up to 12 unlike atoms that have enough within that reach, mostly with only their own and the nearest others, and DFT relaxed what the easiest of those left behind. That had no further search, so each value is an upper bound on its reaction's energy in this cell. A lone atom was taken from a modified site. Bonds and moves are net changes, since a like atom can drop into the hole. Only these products were tried.", "from_this_surface": [{"leaves_as": "SCl₂(g)", "its_unpaired_electrons_in_r²SCAN+rVV10": 0, "energy_eV": {"r²SCAN+rVV10": 7.34, "RPBE": 4.68, "rev-vdW-DF2": 6.72, "HSE06": 6.76}, "methods_on_the_sign": "they agree", "bonds_cut": {"Mo–S": 3, "Mo–Cl": 6}, "its_ligands": "It had none of its 2 ligands, and took 2 from other atoms.", "atoms_tried": 2, "largest_move_of_the_rest_Å": 0.17}], "from_the_starting_surface": [{"leaves_as": "S(g)", "its_unpaired_electrons_in_r²SCAN+rVV10": 2, "energy_eV": {"r²SCAN+rVV10": 6.11, "RPBE": 5.17, "rev-vdW-DF2": 6.06, "HSE06": 5.93}, "methods_on_the_sign": "they agree", "bonds_cut": {"Mo–S": 3}, "atoms_tried": 1, "largest_move_of_the_rest_Å": 0.07}]}, "the_modified_layer": {"about": "All in r²SCAN+rVV10, as means over each group. For the surface's own atoms, two numbers are the values before and after the modification. Bonds are judged by distance. A back bond joins two of the starting surface's atoms, other than H and terminal groups, and counts as broken once it's 25% longer or another atom has gone into it. ICOHP (more negative for a stronger covalent bond, and not a bond energy) and the bond order ICOBI come from our DFT code's own, still provisional projection, and compare only between bonds of the same elements. Bader's charges are left out where their basins are in doubt. Löwdin's depend on the projection, and show only trends.", "added_atoms": [{"atoms": "2 Cl, bonded to 3 Mo", "height_over_those_Å": 1.76, "Bader_charge_e": -0.55, "Löwdin_charge_e": -0.17, "Cl–Mo": {"length_Å": 2.568, "range_Å": [2.5, 2.68], "ICOHP_eV": -2.05, "ICOBI": 0.33}}], "lowest_and_highest_added_atom_over_the_starting_top_Å": [0.18, 0.18], "mean_distance_to_the_nearest_like_added_atom_Å": {"Cl": 3.32}, "the_surface's_atoms": [{"atoms": "4 Mo, bonded to 1 Cl of the added atoms", "rise_Å": 0.0, "Bader_charge_e": [1.33, 1.3], "change_of_Löwdin_charge_e": 0.01, "size_of_the_Hirshfeld_moment_μB": [0, 0.1], "back_bonds_an_atom": {"before": 6.0, "kept": 5.0, "lost_in_the_exchange": 1.0}, "kept_back_bonds": {"to": "S", "length_Å": [2.403, 2.402], "ICOHP_eV": [-3.46, -3.48], "ICOBI": [0.652, 0.665]}}, {"atoms": "1 Mo, bonded to 2 Cl of the added atoms", "rise_Å": -0.08, "Bader_charge_e": [1.33, 1.25], "change_of_Löwdin_charge_e": 0.0, "size_of_the_Hirshfeld_moment_μB": [0, 1.15], "back_bonds_an_atom": {"before": 6.0, "kept": 4.0, "lost_in_the_exchange": 2.0}, "kept_back_bonds": {"to": "S", "length_Å": [2.403, 2.362], "ICOHP_eV": [-3.46, -3.71], "ICOBI": [0.652, 0.69]}}], "broken_back_bonds_in_the_cell": 0, "the_cell's_net_and_summed_absolute_moments_μB": {"after": [-2.0, 2.0]}}, "levels_eV": {"about": "The edges are the highest filled and lowest empty levels on the mesh, from the vacuum over the top face.", "edges": {"r²SCAN+rVV10": {"before": {"whole_slab": [-6.16, -4.4]}, "after": {"whole_slab": [-4.69, -4.35]}}, "HSE06": {"before": {"whole_slab": [-6.38, -4.23]}, "after": {"whole_slab": [-5.01, -4.16]}}}, "rise_of_the_vacuum_level_over_the_held_atoms'_potential": {"r²SCAN+rVV10": -0.09, "RPBE": -0.09, "rev-vdW-DF2": -0.08, "HSE06": -0.1}}, "other_structures": {"others_that_r²SCAN+rVV10_relaxed_to_within_0.01_to_0.2_eV_a_cell": 0}, "structure": {"about": "Relaxed in r²SCAN+rVV10, in Cartesian Å, and without its 0 deepest atoms.", "cell": [[12.693, 0.0, 0.0], [-6.346, 10.992, 0.0], [0.0, 0.0, 23.0]], "added": ["Cl 8.00 6.37 5.30", "Cl 4.69 6.37 5.30"], "others": ["S 0.00 9.16 5.12", "S 11.11 0.92 5.12", "S 6.35 9.16 5.12", "S 6.35 3.64 5.12", "S -1.57 6.41 5.12", "S 1.58 6.41 5.12", "S 1.58 0.92 5.12", "S 0.00 3.66 5.12", "S 7.94 0.91 5.12", "S 3.17 9.17 5.12", "S 9.52 3.65 5.12", "S 4.75 0.91 5.12", "S -3.17 9.17 5.11", "S 3.17 3.65 5.11", "Mo 3.16 7.33 3.57", "Mo -3.16 7.33 3.57", "Mo 0.00 7.33 3.57", "Mo -1.59 4.58 3.57", "Mo 4.76 10.08 3.57", "Mo 6.35 1.83 3.57", "Mo 1.59 10.08 3.57", "Mo 1.59 4.58 3.57", "Mo -1.58 10.08 3.56", "Mo 9.53 1.83 3.56", "Mo -4.76 10.08 3.56", "Mo 0.00 1.83 3.56", "Mo 3.17 1.83 3.56", "Mo 7.92 4.54 3.56", "Mo 4.77 4.54 3.55", "Mo 6.35 7.42 3.48", "S 7.93 6.41 2.01", "S 7.93 0.92 2.01", "S 6.35 3.67 2.01", "S 4.76 6.41 2.01", "S 9.52 3.67 2.01", "S -1.59 6.41 2.01", "S 0.00 9.16 2.01", "S 3.17 9.16 2.01", "S 1.59 6.41 2.01", "S -3.17 9.16 2.01", "S 6.35 9.16 2.01", "S 3.17 3.67 2.01", "S 4.76 0.92 2.01", "S 11.10 0.92 2.01", "S 0.00 3.67 2.01", "S 1.59 0.92 2.00"]}, "run_times": ["r²SCAN+rVV10 relaxation of the starting surface in our DFT code, with other functionals' single points (48 atoms): 445 s on 16 vCPUs (AMD EPYC).", "r²SCAN+rVV10 relaxations of a gas in our DFT code, with other functionals' single points, 7 runs (1 to 3 atoms): 29 to 671 s each on 8 vCPUs (AMD EPYC).", "relaxations with the treatment undone, on the learned potential PET-MAD-S (1.6): 52 s on 16 vCPUs (Intel Xeon).", "r²SCAN+rVV10 relaxations of the surfaces that products leave behind, in our DFT code, with other functionals' single points, 2 runs (45 to 47 atoms): 593 to 755 s each on 16 vCPUs (AMD EPYC).", "HSE06 single points in our DFT code, from r²SCAN+rVV10's states (47 atoms): 60 s on one H100.", "basin hopping on the learned potentials PET-MAD-XS and PET-MAD-S (1.6), 2 runs (48 atoms): 558 to 666 s each on 16 vCPUs (AMD EPYC).", "r²SCAN+rVV10 relaxations of a coverage's candidates in our DFT code, with other functionals' single points (48 atoms): 10,919 s on 16 vCPUs (AMD EPYC).", "relaxations with a learned potential, and not DFT, 2 runs (48 atoms): 1 s each on one shared H100.", "HSE06 single points in our DFT code, from r²SCAN+rVV10's states (45 atoms): 65 s on one H200."]}